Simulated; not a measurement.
{"formula": "La6SnS4", "space_group": "Cmcm", "property": "orbital make-up of the electronic states", "method": {"name": "r²SCAN+rVV10, with Löwdin's projections of the states", "program": "our DFT code", "known_error": "In our tests on 61 crystals, our DFT code and VASP agreed within 0.05 eV on a centre and 1 point on a share nine times in ten, but another choice of orbitals often changes a share by 10 to 60% of itself, and typically moves a centre by 0.1 eV, or by 0.3 for an early metal's d and 0.7 for a metal's p."}, "notes": ["Our DFT code projects the states on free atoms' orbitals, made orthogonal by Löwdin's method, and our own script averages over energy, so counts and shares are approximate.", "A shell's centre is the mean energy of the middle 80% of its filled states, over all its element's atoms, and its marks are the means around their 10% and 90% points. Its count includes its share of the bonds, so a formally empty shell has one too.", "Energies are from the Fermi level, and states are counted down to −12 eV, or −17 for La 5d, Sn 5s, Sn 5p and S 3p. A shell may have gaps between its marks, so its centre is a mean and needn't be a level. Weight in a distant band can pull a mark far out, and the centre too.", "Densities of states are of both spins, and are converged to about 5%, except beside narrow peaks and in dips. Those at the Fermi level are averaged over about 0.1 eV, so beside a steep edge they take in its tail.", "The rest of the states lies in shells that aren't named, such as most elements' outer s, or in no orbital, as between the atoms. Most metals' empty p shells aren't projected on, so their neighbours' counts and shares take in part of that weight.", "The d shell of La is wide enough to take in part of the neighbours' states, so its weight in the filled states and at the Fermi level can be too high.", "The f shell of La is empty in the free atom, so its count is mixed in from other states, and its weight in the filled states and at the Fermi level depends much on the projection.", "These states are calculated without spin–orbit coupling, which would split Sn 5p.", "The remaining notes are on the crystal's structure and ground state.", "r²SCAN+rVV10 can give a metal moments that are too large, or that the real one lacks, and can choose the wrong order."], "caution": "The crystal's structure or ground state is in some doubt; see the notes after the results.", "values": {"filled_shells": {"La 5d": {"electrons_per_atom": 2.1, "centre_eV": -2.7, "lower_mark_eV": null, "upper_mark_eV": -0.3}, "La 4f": {"electrons_per_atom": 0.2, "centre_eV": -2.27, "lower_mark_eV": -4.9, "upper_mark_eV": -0.1}, "Sn 5s": {"electrons_per_atom": 1.3, "centre_eV": -7.07, "lower_mark_eV": -7.3, "upper_mark_eV": -6.3}, "Sn 5p": {"electrons_per_atom": 3.0, "centre_eV": -1.71, "lower_mark_eV": -2.2, "upper_mark_eV": -0.8}, "S 3p": {"electrons_per_atom": 4.4, "centre_eV": -4.65, "lower_mark_eV": -5.4, "upper_mark_eV": -4.1}}, "states_at_the_fermi_level_per_eV_per_atom": 0.63, "mean_states_per_eV_per_atom_in_ranges_from_the_fermi_level": {"−1.5 to 0 eV": 0.42, "−0.3 to 0 eV": 0.47, "0 to 0.3 eV": 0.84, "0 to 1.5 eV": 1.03}, "shares_at_the_fermi_level_percent": {"La 5d": 75, "La 4f": 13, "S 3p": 4, "Sn 5p": 2, "the rest": 7}, "states_at_the_fermi_level_per_eV_per_atom_of_its_element": {"La 5d": 0.86, "La 4f": 0.15, "Sn 5s": 0.006, "Sn 5p": 0.13, "S 3p": 0.064}}, "structure": {"cell": {"a": 4.286, "b": 13.64, "c": 21.199}, "sites": [["La", "4a", 0, 0, 0], ["La", "4c", 0, 0.1658, 0.25], ["La", "8f", 0, 0.2691, 0.5836], ["La", "8f", 0, 0.4598, 0.1587], ["Sn", "4c", 0, 0.8408, 0.25], ["S", "8f", 0, 0.0965, 0.1225], ["S", "8f", 0, 0.363, 0.0391]], "relaxed_in": "r²SCAN+rVV10", "starting_structure": "a calculated one from the Alexandria database"}, "ground_state": {"method": "r²SCAN+rVV10", "program": "our DFT code", "energy_above_hull_meV_per_atom": 33, "magnetic_order": "ferromagnetic", "kind_of_order_is_decided_in_this_method": false}, "notes_on_the_results": {"notes": ["Part of La 5d lies far down, among the s bands, which pull its lower mark down to −7.9 eV, so that isn't given as a value.", "Within 1.5 eV of the Fermi level the density of states, per eV and atom and averaged over about 0.1 eV, is highest (2.65) at the upper end of that range. Within 1.5 eV of the Fermi level it is lowest (0.23) at −1.45 eV.", "The remaining notes are on the crystal's structure and ground state.", "The magnetic order is undecided, since a rougher run with opposed spins, which are slight within the atomic spheres, ended near or below parallel spins and wasn't followed up."]}, "run_times": {"this_property": ["Our DFT code, r²SCAN+rVV10 single point with density of states, 2 runs (22 atoms, 1,024-point k-mesh for the density of states, spin-polarised): 7.9 min (243 k-points) and 15 min (507 k-points) on 16 vCPUs (AMD EPYC)."]}}